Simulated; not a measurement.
{"material": "amorphous SiO₂/largely crystalline HfO₂ with an oxide layer of 50% Mg and 50% Rb", "family": "dipole layers between amorphous silica and largely crystalline hafnia", "design": {"dopant": "Rb", "codopant": "Mg", "share": 50}, "added_cations_1e14_per_cm2": {"Mg": 3.63, "Rb": 3.63}, "method": "Learned potentials made this structure. NEP89 quenched the two films, and PET-MAD relaxed them, and then, with every mass set to 25 u, melted the middle of the stack at 5000 K, held it at 3200 K for 4.5 ps, cooled it to 1400 K in 9 ps and then to 100 K, and relaxed it. r²SCAN at 500 eV (PAW, Γ point, dipole correction) then relaxed it for up to 12 steps, towards 0.12 eV/Å. Atoms tagged 0 stayed where the potentials put them, and those tagged 2 moved as one body. The undoped stacks' and crystalline oxides' values were calculated beforehand in the DFT code, with the same PAW files. A threshold shift is the vacuum step of a blank, which is the same stack with a layer of HfO₂, less this stack's.", "check_against_measurements": "This method missed its check: for six elements, differences between mean shifts were 0.32 V off, where 0.25 was allowed and predicting no change gives 0.44. That supports a large change's direction, and not its size. The other quantities are unchecked. No measured shift was compared for Rb.", "limits": "There is no silicon channel, gate metal or fixed charge, and the layer was put at the interface by hand. The potentials have no explicit long-range electrostatics. PET-MAD's energies favour large dipoles more than r²SCAN's do, so it probably exaggerates differences between layers. The slab's free faces can set its gap. The melt's height is fixed by an assumed volume for each oxide, which the added thickness mostly repeats.", "note": "This is one small glass. Its step scatters from glass to glass by 0.6 to 1.2 V, depending on the layer, so only the mean of many is a prediction. A state's shares are as the DFT code divides it among the atoms, and another division would give other shares.", "zero_of_the_shifts": "The blank only adds HfO₂ to HfO₂, which should shift nothing, yet its vacuum step lies 0.26 ± 0.05 V from that of the stack with no layer, for an unknown cause. So the zero of these shifts is unsure by about that much, and those from the blank were mostly more negative than the measured ones.", "threshold_shift_of_all_cells_V": {"mean": -1.329, "standard_error": 0.092, "cells": 126, "mean_from_the_stack_with_no_layer": -1.071}, "r2SCAN": {"vacuum_step_hafnia_less_silica_eV": 1.083, "slab_gap_eV": 3.471, "highest_filled_state_shares": {"Si": 0.06, "O": 0.94, "Hf": 0.0, "Mg": 0.0, "Rb": 0.01}, "lowest_empty_state_shares": {"Si": 0.26, "O": 0.64, "Hf": 0.03, "Mg": 0.04, "Rb": 0.03}, "threshold_shift_V": -1.479, "largest_force_left_eV_per_angstrom": 0.089, "dopants": {"Mg": {"effective_coordination_number": 4.39, "oxygen_bond_angstrom": 2.019, "share_of_its_oxygens_on_Si": 0.56, "share_of_its_oxygens_on_Hf": 0.75}, "Rb": {"effective_coordination_number": 7.05, "oxygen_bond_angstrom": 2.93, "share_of_its_oxygens_on_Si": 0.75, "share_of_its_oxygens_on_Hf": 0.46}}, "Si_O_Si_bridges": 40, "oxygens_on_one_Si": 16, "O_O_bonds": 0}, "structure_from_the_learned_potentials": {"cell_angstrom": [10.5, 10.5, 30.0], "elements": "Si O O Si Si Si Si O O Si Si O Si O O O O O O Si O O Si O O O O Si O Si O Si O O O O O O Si O O O Si O Si O Si Si O Si O Si Si O O Si O O O O O O O Si O Si O O O O O O O O O O Hf O O O O O O Hf Hf O Hf Hf Hf Hf O Hf O O Hf Hf Hf O O O O O O Hf Hf O O O O O O O Hf O O Hf O O O O O Hf O Hf O O O O O O O Hf O Hf O Hf Hf O O O Hf O Hf Hf Mg O O Rb O Mg Mg O Rb O Rb Mg Rb O", "tags": "11100111110010101000110110011010100010101011100001110010100110110111010111121121121111111211121121112122112111212211122121112212122112112111221111111111111111", "positions_angstrom": [[1.432, 3.773, 13.156], [7.056, 5.421, 11.606], [1.775, 0.053, 11.156], [3.596, 3.694, 6.867], [5.059, 10.08, 8.687], [7.254, 4.081, 12.517], [0.172, 4.856, 15.994], [1.311, 2.165, 12.815], [1.108, 6.033, 16.526], [0.727, 9.263, 13.942], [6.963, 6.134, 8.454], [6.933, 4.547, 8.745], [0.485, 9.49, 10.991], [4.485, 0.013, 5.477], [5.78, 3.615, 13.05], [4.47, 0.942, 7.991], [4.218, 6.205, 12.942], [0.477, 1.61, 8.134], [4.698, 9.013, 7.539], [1.615, 8.083, 7.326], [4.975, 7.138, 10.747], [10.367, 5.775, 9.605], [4.222, 6.594, 6.82], [0.762, 4.54, 11.88], [7.881, 2.974, 11.411], [10.227, 4.294, 7.476], [6.672, 10.283, 8.854], [5.026, 0.069, 11.606], [4.65, 4.651, 10.683], [5.058, 1.201, 6.474], [8.239, 4.164, 13.746], [3.952, 9.093, 6.076], [10.013, 10.4, 9.976], [4.401, 7.62, 5.539], [2.312, 8.982, 6.117], [0.42, 6.954, 7.254], [0.465, 3.779, 17.235], [8.428, 6.353, 7.752], [5.38, 4.027, 9.316], [5.656, 6.439, 7.562], [7.006, 9.27, 14.91], [4.059, 3.789, 8.415], [2.195, 0.82, 12.478], [3.819, 1.23, 12.114], [7.159, 2.021, 10.334], [4.502, 2.638, 6.023], [7.608, 0.792, 7.955], [0.862, 3.185, 7.951], [8.03, 2.126, 8.826], [6.568, 6.926, 11.166], [7.016, 7.862, 12.351], [1.13, 5.07, 10.353], [9.959, 5.845, 7.993], [2.048, 3.235, 6.851], [10.363, 9.585, 12.558], [10.395, 0.1, 8.388], [7.186, 7.137, 9.696], [1.39, 3.783, 9.378], [3.802, 5.15, 6.219], [4.513, 9.947, 10.197], [4.984, 9.614, 12.861], [8.996, 0.065, 7.526], [0.62, 4.217, 14.523], [3.945, 6.057, 11.347], [0.916, 9.347, 8.127], [1.002, 9.212, 18.188], [5.672, 2.579, 9.967], [6.17, 6.139, 14.888], [6.688, 1.162, 6.639], [2.489, 5.921, 10.675], [2.917, 7.122, 7.735], [0.765, 8.015, 10.677], [3.788, 9.832, 20.47], [6.47, 1.662, 19.571], [9.185, 10.222, 19.846], [6.887, 0.31, 24.523], [5.718, 8.065, 13.985], [7.209, 9.922, 18.27], [8.817, 6.086, 22.883], [1.903, 3.408, 19.68], [3.139, 5.93, 19.142], [10.081, 4.046, 22.142], [7.835, 6.026, 19.221], [8.31, 1.249, 18.705], [3.206, 7.992, 19.434], [5.287, 4.173, 19.93], [2.825, 1.432, 18.942], [9.149, 4.566, 18.489], [0.325, 2.395, 21.12], [5.415, 5.887, 23.393], [9.346, 7.669, 20.746], [5.706, 2.398, 21.54], [7.697, 7.748, 17.133], [3.728, 9.478, 23.351], [5.665, 10.176, 19.633], [10.468, 5.983, 21.548], [7.754, 7.665, 22.177], [1.388, 7.873, 14.247], [3.047, 3.9, 13.322], [5.688, 3.572, 15.828], [6.8, 4.888, 24.367], [5.044, 7.963, 18.637], [0.52, 7.587, 22.647], [5.647, 9.929, 23.333], [5.812, 6.204, 19.75], [6.791, 8.339, 20.407], [7.561, 2.753, 22.433], [6.452, 6.056, 21.668], [3.957, 1.978, 20.566], [3.937, 7.286, 21.181], [2.139, 2.55, 22.268], [1.202, 8.722, 19.775], [2.892, 0.621, 22.096], [6.213, 7.957, 23.503], [5.726, 5.46, 17.78], [8.343, 8.251, 19.019], [2.22, 8.318, 17.548], [6.533, 0.342, 21.716], [4.773, 4.173, 22.37], [8.693, 0.866, 16.788], [3.661, 6.618, 23.895], [3.05, 4.114, 21.27], [0.029, 5.468, 19.565], [8.47, 9.442, 16.258], [8.696, 9.344, 22.794], [10.04, 0.878, 22.238], [6.513, 0.795, 11.332], [9.052, 2.474, 24.472], [7.628, 3.26, 17.878], [1.988, 5.712, 21.861], [4.608, 1.364, 22.919], [2.302, 4.72, 17.851], [3.508, 3.036, 17.717], [8.329, 1.002, 23.354], [9.991, 8.796, 17.722], [10.361, 9.437, 21.476], [8.454, 4.129, 23.568], [4.46, 0.499, 18.235], [1.491, 0.874, 20.453], [9.535, 2.729, 19.544], [2.611, 7.745, 22.651], [1.606, 9.676, 22.399], [5.611, 3.512, 17.94], [4.608, 4.829, 14.621], [2.509, 7.332, 15.785], [3.404, 5.291, 16.093], [1.98, 10.43, 13.835], [0.635, 1.556, 15.759], [9.109, 5.121, 16.345], [4.326, 3.119, 11.94], [5.737, 7.22, 16.821], [10.077, 9.64, 15.039], [4.529, 0.458, 15.559], [4.416, 8.037, 15.485], [8.417, 0.959, 13.405], [7.434, 4.631, 15.468], [9.649, 6.74, 12.628], [1.439, 0.26, 17.915]]}, "structure_after_r2SCAN": {"cell_angstrom": [10.5, 10.5, 30.0], "elements": "Si O O Si Si Si Si O O Si Si O Si O O O O O O Si O O Si O O O O Si O Si O Si O O O O O O Si O O O Si O Si O Si Si O Si O Si Si O O Si O O O O O O O Si O Si O O O O O O O O O O Hf O O O O O O Hf Hf O Hf Hf Hf Hf O Hf O O Hf Hf Hf O O O O O O Hf Hf O O O O O O O Hf O O Hf O O O O O Hf O Hf O O O O O O O Hf O Hf O Hf Hf O O O Hf O Hf Hf Mg O O Rb O Mg Mg O Rb O Rb Mg Rb O", "tags": "11100111110010101000110110011010100010101011100001110010100110110111010111121121121111111211121121112122112111212211122121112212122112112111221111111111111111", "positions_angstrom": [[1.586, 3.852, 13.089], [7.131, 5.537, 11.582], [1.844, 0.161, 11.022], [3.596, 3.694, 6.867], [5.059, 10.08, 8.687], [7.369, 4.185, 12.465], [0.409, 5.016, 15.893], [1.396, 2.258, 12.679], [1.364, 6.184, 16.402], [0.936, 9.361, 13.856], [6.963, 6.134, 8.454], [6.933, 4.547, 8.745], [0.603, 9.534, 10.928], [4.485, 0.013, 5.477], [5.918, 3.685, 12.997], [4.47, 0.942, 7.991], [4.211, 6.209, 12.867], [0.477, 1.61, 8.134], [4.698, 9.013, 7.539], [1.615, 8.083, 7.326], [5.022, 7.229, 10.722], [10.397, 5.805, 9.591], [4.222, 6.594, 6.82], [0.894, 4.651, 11.848], [7.952, 3.078, 11.336], [10.227, 4.294, 7.476], [6.672, 10.283, 8.854], [5.115, 0.142, 11.572], [4.727, 4.728, 10.643], [5.058, 1.201, 6.474], [8.396, 4.3, 13.654], [3.952, 9.093, 6.076], [10.037, 10.399, 9.97], [4.401, 7.62, 5.539], [2.312, 8.982, 6.117], [0.42, 6.954, 7.254], [0.701, 3.927, 17.11], [8.428, 6.353, 7.752], [5.387, 4.041, 9.303], [5.656, 6.439, 7.562], [7.296, 9.571, 14.784], [4.059, 3.789, 8.415], [2.296, 0.925, 12.337], [3.916, 1.32, 12.002], [7.197, 2.085, 10.327], [4.502, 2.638, 6.023], [7.608, 0.792, 7.955], [0.862, 3.185, 7.951], [8.03, 2.126, 8.826], [6.617, 7.021, 11.126], [7.13, 8.016, 12.23], [1.195, 5.119, 10.302], [9.959, 5.845, 7.993], [2.048, 3.235, 6.851], [10.529, 9.61, 12.488], [10.395, 0.1, 8.388], [7.198, 7.19, 9.637], [1.39, 3.783, 9.378], [3.802, 5.15, 6.219], [4.556, 9.965, 10.205], [5.078, 9.726, 12.848], [8.996, 0.065, 7.526], [0.785, 4.329, 14.431], [3.987, 6.132, 11.282], [0.916, 9.347, 8.127], [1.349, 9.406, 18.02], [5.691, 2.608, 9.972], [6.386, 6.311, 14.73], [6.688, 1.162, 6.639], [2.575, 5.955, 10.52], [2.917, 7.122, 7.735], [0.951, 8.076, 10.583], [4.184, 10.023, 20.283], [6.847, 1.869, 19.454], [9.58, 10.426, 19.692], [7.308, 0.471, 24.355], [6.03, 8.317, 13.965], [7.606, 10.122, 18.115], [9.238, 6.248, 22.714], [2.249, 3.589, 19.559], [3.465, 6.174, 18.935], [10.502, 4.207, 21.973], [8.203, 6.23, 19.081], [8.682, 1.462, 18.584], [3.563, 8.195, 19.237], [5.504, 4.409, 19.769], [3.216, 1.619, 18.788], [9.462, 4.744, 18.366], [0.736, 2.568, 20.962], [5.836, 6.048, 23.224], [9.758, 7.832, 20.571], [6.11, 2.566, 21.404], [8.004, 7.949, 16.969], [4.149, 9.639, 23.182], [6.06, 10.356, 19.477], [10.895, 6.148, 21.38], [8.175, 7.826, 22.008], [1.607, 7.974, 14.148], [3.189, 3.893, 13.308], [5.929, 3.738, 15.738], [7.221, 5.049, 24.198], [5.409, 8.187, 18.479], [0.941, 7.749, 22.478], [6.068, 10.09, 23.164], [6.129, 6.41, 19.616], [7.186, 8.53, 20.249], [7.982, 2.914, 22.265], [6.861, 6.222, 21.487], [4.357, 2.166, 20.406], [4.357, 7.46, 20.969], [2.56, 2.711, 22.099], [1.575, 8.923, 19.599], [3.313, 0.783, 21.927], [6.634, 8.118, 23.334], [6.106, 5.642, 17.643], [8.716, 8.398, 18.863], [2.549, 8.5, 17.366], [6.954, 0.503, 21.547], [5.194, 4.335, 22.201], [9.055, 1.113, 16.664], [4.082, 6.779, 23.726], [3.479, 4.268, 21.109], [0.454, 5.634, 19.351], [8.738, 9.686, 16.178], [9.117, 9.505, 22.626], [10.461, 1.039, 22.07], [6.606, 0.849, 11.307], [9.473, 2.635, 24.304], [7.936, 3.464, 17.741], [2.409, 5.874, 21.692], [5.029, 1.525, 22.751], [2.516, 4.913, 17.79], [3.783, 3.249, 17.582], [8.751, 1.164, 23.185], [10.331, 9.0, 17.574], [10.773, 9.618, 21.306], [8.875, 4.29, 23.399], [4.886, 0.754, 18.068], [1.9, 1.045, 20.289], [9.879, 2.929, 19.428], [3.032, 7.907, 22.482], [2.027, 9.838, 22.23], [5.904, 3.688, 17.822], [4.822, 4.985, 14.541], [2.791, 7.459, 15.654], [3.666, 5.492, 16.006], [2.157, 10.533, 13.688], [0.973, 1.719, 15.645], [9.36, 5.327, 16.228], [4.45, 3.2, 11.922], [6.041, 7.379, 16.715], [10.338, 9.823, 14.949], [4.672, 0.682, 15.41], [4.7, 8.228, 15.405], [8.737, 1.175, 13.31], [7.665, 4.801, 15.422], [9.758, 6.82, 12.643], [1.833, 0.44, 17.746]]}, "run_times": ["melt and quench of 2 cells with the learned potential PET-MAD, 64 runs (158 atoms): 4,064 to 5,571 s each on 4 vCPUs (AMD EPYC).", "r²SCAN relaxation, 126 runs (158 atoms): 115 to 1,168 s each on 16 vCPUs (AMD EPYC, Intel Xeon).", "HSE06 single point, 4 runs (158 atoms): 514 to 966 s each on 16 vCPUs (AMD EPYC, Intel Xeon)."]}